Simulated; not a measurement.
{"formula": "La2H2TeS", "space_group": "P-3m1", "property": "effective masses", "method": {"name": "r²SCAN without spin–orbit coupling or phonons, as the bare bands' conductivity masses, averaged over each edge's carriers at 300 K", "program": "The DFT code and BoltzTraP2 26.3.1", "known_error": "In our tests against HSE06 with spin–orbit coupling, r²SCAN's mean masses were 8% off for the electrons of 12 semiconductors and 13% off for the holes of nine, which were mostly too light."}, "notes": ["A carrier's mass is the harmonic mean over directions.", "The distance to the next band is the least at one k-point, among the states within 0.1 eV of the edge.", "Spin–orbit coupling on its heavy atoms can change the masses markedly.", "Spin–orbit coupling splits a degenerate valence top, and can make the holes' density-of-states mass lighter.", "The remaining notes are on the crystal's structure and ground state.", "The gap in r²SCAN is typically 20 to 30% too narrow, by our tests.", "With spin–orbit coupling a gap in r²SCAN is usually too narrow, so it needn't be nearer the real one than the gap without."], "structure": {"cell": {"a": 4.154, "c": 8.229}, "sites": [["La", "2d", "1/3", "2/3", 0.2735], ["H", "2d", "1/3", "2/3", 0.7305], ["Te", "1a", 0, 0, 0], ["S", "1b", 0, 0, 0.5]], "relaxed_in": "r²SCAN", "starting_structure": "a calculated one from the Alexandria database"}, "values": {"electron_mass_mₑ": 0.44, "electron_masses_by_direction_mₑ": {"in the ab plane": 0.38, "along c": 0.63}, "electron_density_of_states_mass_mₑ": 0.43, "effective_density_of_conduction_states_at_300_K_per_cm3": 7e+18, "conduction_bottom_at": "Γ", "distance_to_the_next_conduction_band_eV": 0.41, "hole_mass_mₑ": 1.7, "hole_masses_by_direction_mₑ": {"in the ab plane": 1.2, "along c": 9.2}, "hole_density_of_states_mass_mₑ": 2.9, "effective_density_of_valence_states_at_300_K_per_cm3": 1.3e+20, "valence_top_at": "Γ", "distance_to_the_next_valence_band_eV": 0.0}, "ground_state": {"method": "r²SCAN", "program": "dft", "energy_above_hull_meV_per_atom": 15, "magnetic_order": "none"}, "notes_on_the_results": {"notes": ["Two bands meet at the valence top, to within 5 meV."]}, "run_times": {"this_property": ["r²SCAN single point with band energies, 4 runs (6 atoms, 108 k-points): from 4 s (bands at 4 k-points) to 12 s (bands at 124 k-points) on 4 vCPUs (Intel Xeon), summing to 32 s.", "r²SCAN single point with band energies, 2 runs (6 atoms, 108 k-points, bands at 320 k-points): 6 to 7 s each on 16 vCPUs (Intel Xeon).", "BoltzTraP2, band interpolation and Boltzmann transport (6 atoms, 6 bands, 307 irreducible k-points): 27 s on 4 vCPUs (AMD EPYC).", "Together these used 7.4 vCPU-minutes."]}}